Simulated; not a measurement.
{"formula": "Tl2HgTcCl8", "space_group": "P-1", "property": "refractive index and optical absorption", "method": {"name": "r²SCAN+rVV10 by independent particles, moved to HSE06's gap, without excitons, local fields, phonons or spin–orbit coupling", "program": "dft", "known_error": "We have no test on magnets, and in our tests on 54 other crystals with direct gaps over 1.2 eV, it missed the refractive index measured below the gap by 3% on average."}, "notes": ["In a magnet one shift for all transitions is crude, and those within an ion's own shell, which colour many such crystals, are missing. With Tl, spin–orbit coupling could lower the edge by anything from almost nothing to about 1.2 eV, and no value from this spectrum is corrected for that. If p, d or f levels of Tl and Hg form a band edge, spin–orbit coupling mixes them, which can brighten a weak or forbidden transition, though not one that parity forbids.", "Spin–orbit coupling, which is left out, may change the gap and this spectrum.", "The onsets share the error of HSE06's gap. In our one test on a magnet of a 4d or 5d metal HSE06's gap was about 2 eV wider than the measured one, and in 44 magnetic insulators of 3d metals it missed by 0.7 eV on average.", "The remaining notes are on the crystal's structure and ground state.", "Without a U, the gap in r²SCAN+rVV10 of a compound with moments on an open d shell can be several times too narrow.", "r²SCAN+rVV10 can choose the wrong magnetic order, or give one to a crystal that really has none."], "values": {"refractive_index_at_long_wavelengths": 2.03, "electronic_permittivity": 4.11, "refractive_index_at_589_nm": 2.13, "refractive_index_at_589_nm_by_polarisation": {"at 43° from a": 2.07, "at 24° from c": 2.1, "at 33° from b": 2.2}, "birefringence_at_long_wavelengths": 0.108, "birefringence_at_589_nm": 0.127, "abbe_number": 11, "onset_of_direct_absorption_at_1_per_μm_eV": 2.85, "onset_above_band_gap_eV": 0.07, "onset_of_direct_absorption_at_10_per_μm_eV": 2.96, "direct_absorption_at_589_nm_per_μm": 0, "efficiency_of_an_ideal_solar_cell_0.5_μm_thick_by_direct_absorption_percent": 6.3}, "structure": {"cell": {"a": 6.601, "b": 6.829, "c": 8.917, "alpha": 74.45, "beta": 71.37, "gamma": 64.48}, "sites": [["Tl", "2i", 0.3796, 0.3938, 0.3146], ["Hg", "1a", 0, 0, 0], ["Tc", "1b", 0, 0, 0.5], ["Cl", "2i", 0.1458, 0.6284, 0.6153], ["Cl", "2i", 0.1859, 0.6282, 1.0004], ["Cl", "2i", 0.2098, 0.0826, 0.6284], ["Cl", "2i", 0.3106, 0.932, 0.2701]], "relaxed_in": "r²SCAN+rVV10", "starting_structure": "a calculated one from the Alexandria database"}, "ground_state": {"method": "r²SCAN+rVV10", "program": "dft", "energy_above_hull_meV_per_atom": 41, "magnetic_order": "antiferromagnetic"}, "notes_on_the_results": {"notes": ["Every transition is moved up by 0.92 eV, which makes the least direct gap 2.82 eV, as in HSE06. The band gap in HSE06 is 2.78 eV, and without phonons nothing is absorbed between the two.", "The transition across r²SCAN+rVV10's least direct gap is weak: its Kane energy 2|p|²/m is 0.04 eV, as a mean over polarisations. The first transition at that point whose mean Kane energy is 1 eV or more lies 2.57 eV higher.", "The polarisations' onsets lie close together: their spread, from where one reaches 1 per μm to where all do, is 0.06 eV.", "Up to 10 eV, the mean ε₂, smoothed by 0.1 eV, has peaks of 1.1 at 3.0 eV, 1.1 at 3.4 eV, 2.3 at 4.2 eV and 8.6 at 7.5 eV.", "Sunlight (AM1.5G) offers 3.3 mA/cm² above the band gap of 2.78 eV, of which a film 500 nm thick on a mirror, with no reflection at its front, absorbs 2.8. With only the radiative loss of a perfect absorber with that gap, a film's efficiency would be 6.3%."]}, "run_times": {"this_property": ["HSE06 single point with band energies (24 atoms, 18 k-points, bands at 6 k-points, spin-polarised): 49 s on 32 vCPUs (AMD EPYC).", "r²SCAN+rVV10 single point with independent-particle optics (24 atoms, 72 k-points, 36-point k-mesh for the optics, 247 bands, k·p interpolation between the k-points, spin-polarised): 3.6 min on 16 vCPUs (Intel Xeon).", "r²SCAN+rVV10 single point with independent-particle optics (24 atoms, 72 k-points, 1 k-point for the optics, 54 empty bands, spin-polarised): 2.8 min on 16 vCPUs (Intel Xeon).", "Together these used 2.1 vCPU-hours."]}}